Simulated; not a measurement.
{"material": "amorphous SiO₂/largely crystalline HfO₂ with an oxide layer of 75% Be and 25% Mg", "family": "dipole layers between amorphous silica and largely crystalline hafnia", "design": {"dopant": "Be", "codopant": "Mg", "share": 25}, "added_cations_1e14_per_cm2": {"Be": 5.44, "Mg": 1.81}, "method": "Learned potentials made this structure. NEP89 quenched the two films, and PET-MAD relaxed them, and then, with every mass set to 25 u, melted the middle of the stack at 5000 K, held it at 3200 K for 4.5 ps, cooled it to 1400 K in 9 ps and then to 100 K, and relaxed it. r²SCAN at 500 eV (PAW, Γ point, dipole correction) then relaxed it for up to 12 steps, towards 0.12 eV/Å. Atoms tagged 0 stayed where the potentials put them, and those tagged 2 moved as one body. The undoped stacks' and crystalline oxides' values were calculated beforehand in the DFT code, with the same PAW files. A threshold shift is the vacuum step of a blank, which is the same stack with a layer of HfO₂, less this stack's.", "check_against_measurements": "This method missed its check: for six elements, differences between mean shifts were 0.32 V off, where 0.25 was allowed and predicting no change gives 0.44. That supports a large change's direction, and not its size. The other quantities are unchecked. No measured shift was compared for Be.", "limits": "There is no silicon channel, gate metal or fixed charge, and the layer was put at the interface by hand. The potentials have no explicit long-range electrostatics. PET-MAD's energies favour large dipoles more than r²SCAN's do, so it probably exaggerates differences between layers. The slab's free faces can set its gap. The melt's height is fixed by an assumed volume for each oxide, which the added thickness mostly repeats.", "note": "This is one small glass. Its step scatters from glass to glass by 0.6 to 1.2 V, depending on the layer, so only the mean of many is a prediction. A state's shares are as the DFT code divides it among the atoms, and another division would give other shares.", "zero_of_the_shifts": "The blank only adds HfO₂ to HfO₂, which should shift nothing, yet its vacuum step lies 0.26 ± 0.05 V from that of the stack with no layer, for an unknown cause. So the zero of these shifts is unsure by about that much, and those from the blank were mostly more negative than the measured ones.", "threshold_shift_of_all_cells_V": {"mean": 0.016, "standard_error": 0.08, "cells": 127, "mean_from_the_stack_with_no_layer": 0.277}, "r2SCAN": {"vacuum_step_hafnia_less_silica_eV": -3.228, "slab_gap_eV": 2.838, "highest_filled_state_shares": {"O": 0.94, "Si": 0.04, "Hf": 0.0, "Be": 0.02, "Mg": 0.0}, "lowest_empty_state_shares": {"O": 0.4, "Si": 0.0, "Hf": 0.6, "Be": 0.0, "Mg": 0.0}, "threshold_shift_V": 1.387, "largest_force_left_eV_per_angstrom": 0.084, "dopants": {"Be": {"effective_coordination_number": 2.94, "oxygen_bond_angstrom": 1.57, "share_of_its_oxygens_on_Si": 0.53, "share_of_its_oxygens_on_Hf": 0.71}, "Mg": {"effective_coordination_number": 4.49, "oxygen_bond_angstrom": 2.041, "share_of_its_oxygens_on_Si": 0.3, "share_of_its_oxygens_on_Hf": 0.9}}, "Si_O_Si_bridges": 39, "oxygens_on_one_Si": 18, "O_O_bonds": 0}, "structure_from_the_learned_potentials": {"cell_angstrom": [10.5, 10.5, 28.0], "elements": "O Si O Si O O Si Si O Si O Si O O O O Si O O O O Si Si O O O Si O O O O O Si O O O O Si O O O O Si O O Si Si Si O O O Si O O Si O O O O O O Si Si O O O O O Si Si Si Si O Hf O O Hf O O O Hf Hf O O O Hf O Hf O Hf O O Hf O O O O Hf O O O O O Hf Hf O O Hf Hf O O Hf Hf O Hf O O Hf O O O O O O O O Hf O Hf O Hf O O O O O O Hf O O O Hf Hf Hf Be O Mg O Be O Be Be O O O Be Mg O O Be", "tags": "0011100001111100010101111001100101010111011010111111001101100000000000111122222221121211112122221211111121212222222221211112222111221212111121111111111111111111", "positions_angstrom": [[10.264, 2.8, 5.569], [2.263, 7.018, 7.114], [6.063, 8.285, 12.395], [7.603, 0.542, 12.637], [3.679, 7.788, 11.181], [3.798, 2.827, 8.358], [10.419, 5.594, 7.609], [8.931, 3.667, 6.078], [3.517, 6.931, 6.11], [3.86, 8.876, 17.886], [5.402, 1.79, 10.028], [3.948, 2.481, 9.904], [9.196, 4.289, 12.091], [4.715, 9.944, 10.798], [2.628, 7.058, 8.694], [5.298, 7.05, 7.934], [6.586, 6.3, 8.527], [1.981, 0.888, 12.89], [7.691, 7.498, 8.592], [9.128, 6.553, 10.725], [1.378, 5.684, 6.93], [1.505, 1.335, 11.442], [4.605, 8.836, 11.966], [9.022, 2.534, 10.032], [0.476, 0.179, 10.984], [4.754, 1.205, 6.417], [3.985, 2.627, 6.754], [7.115, 0.206, 11.097], [2.713, 1.548, 10.402], [5.816, 10.239, 8.388], [1.142, 0.468, 6.199], [6.406, 1.125, 13.745], [9.658, 3.0, 8.639], [4.057, 9.492, 13.37], [2.437, 2.69, 6.206], [3.0, 3.804, 13.163], [10.167, 6.987, 8.386], [8.767, 5.825, 12.104], [3.957, 3.821, 10.72], [8.346, 9.784, 13.389], [7.506, 3.908, 5.292], [1.208, 8.131, 10.587], [5.849, 0.245, 10.008], [3.308, 9.922, 7.509], [0.583, 2.657, 11.605], [5.055, 7.336, 6.347], [0.444, 9.429, 9.997], [9.052, 7.505, 9.431], [6.269, 5.783, 9.996], [8.652, 1.785, 12.529], [9.387, 9.024, 9.831], [3.439, 4.771, 11.919], [1.452, 8.335, 6.606], [1.031, 9.946, 8.606], [2.469, 7.128, 10.349], [3.722, 5.39, 15.857], [5.306, 8.948, 6.124], [2.278, 5.705, 11.148], [7.192, 5.964, 12.419], [5.923, 6.235, 5.482], [10.247, 4.506, 8.791], [1.723, 9.815, 7.184], [6.281, 4.722, 6.053], [6.855, 5.044, 7.542], [4.933, 3.802, 6.125], [8.547, 2.899, 7.461], [9.44, 5.187, 6.388], [0.447, 2.175, 8.054], [0.943, 2.064, 6.485], [4.836, 10.209, 7.082], [5.28, 5.065, 15.433], [9.479, 2.8, 11.574], [1.682, 7.483, 15.403], [7.25, 7.578, 13.827], [0.583, 6.419, 22.645], [0.578, 8.86, 22.707], [9.333, 2.473, 22.284], [2.329, 6.468, 20.686], [4.079, 6.418, 22.643], [2.33, 1.22, 20.702], [2.329, 7.714, 22.275], [2.332, 1.395, 18.506], [9.259, 6.666, 13.417], [9.33, 9.193, 20.893], [3.593, 9.321, 16.346], [5.832, 2.472, 22.284], [0.355, 9.861, 14.948], [5.803, 1.111, 18.558], [0.417, 2.493, 15.153], [0.469, 3.804, 16.563], [5.827, 6.472, 20.686], [4.219, 2.305, 18.385], [0.582, 5.055, 21.168], [2.33, 3.938, 20.887], [7.581, 8.861, 22.708], [0.581, 3.617, 22.703], [5.847, 4.765, 17.043], [9.33, 7.716, 22.277], [7.65, 7.507, 18.033], [6.269, 6.21, 14.962], [7.636, 5.183, 19.025], [1.968, 3.228, 17.731], [4.092, 5.466, 19.03], [9.432, 6.522, 18.492], [4.08, 10.307, 21.184], [10.354, 8.015, 17.647], [9.333, 6.468, 20.689], [1.577, 1.03, 14.764], [7.582, 10.308, 21.187], [5.832, 3.943, 20.889], [7.582, 1.175, 22.661], [2.331, 2.47, 22.285], [0.58, 10.307, 21.185], [9.334, 3.938, 20.885], [7.584, 5.055, 21.166], [0.584, 1.173, 22.661], [4.078, 8.859, 22.705], [7.832, 3.821, 17.237], [4.082, 1.173, 22.66], [0.782, 5.709, 18.981], [0.55, 0.366, 19.072], [3.623, 1.59, 14.883], [7.303, 2.358, 18.494], [5.832, 9.197, 20.897], [7.584, 3.618, 22.699], [5.831, 1.224, 20.702], [5.83, 7.715, 22.275], [2.545, 7.952, 18.25], [4.869, 10.35, 14.932], [9.62, 2.832, 17.78], [4.08, 5.054, 21.168], [2.329, 9.193, 20.894], [5.957, 0.242, 16.798], [9.331, 1.219, 20.703], [1.095, 5.183, 15.364], [7.579, 6.42, 22.639], [1.825, 0.483, 16.833], [9.164, 1.017, 18.514], [6.288, 8.904, 15.161], [5.249, 8.103, 18.016], [4.08, 3.616, 22.701], [5.926, 6.308, 18.584], [1.25, 8.922, 16.598], [7.453, 9.152, 16.838], [6.539, 2.562, 14.548], [7.49, 10.327, 19.062], [10.204, 6.631, 15.126], [4.707, 5.63, 12.357], [2.094, 6.63, 19.124], [7.581, 3.014, 15.538], [3.859, 2.994, 14.107], [9.37, 9.468, 14.556], [8.908, 10.493, 16.871], [3.923, 10.237, 18.898], [5.278, 3.605, 14.636], [2.33, 6.067, 15.423], [3.776, 4.11, 17.661], [9.331, 5.28, 16.834], [8.735, 8.228, 15.366], [5.944, 5.836, 11.475]]}, "structure_after_r2SCAN": {"cell_angstrom": [10.5, 10.5, 28.0], "elements": "O Si O Si O O Si Si O Si O Si O O O O Si O O O O Si Si O O O Si O O O O O Si O O O O Si O O O O Si O O Si Si Si O O O Si O O Si O O O O O O Si Si O O O O O Si Si Si Si O Hf O O Hf O O O Hf Hf O O O Hf O Hf O Hf O O Hf O O O O Hf O O O O O Hf Hf O O Hf Hf O O Hf Hf O Hf O O Hf O O O O O O O O Hf O Hf O Hf O O O O O O Hf O O O Hf Hf Hf Be O Mg O Be O Be Be O O O Be Mg O O Be", "tags": "0011100001111100010101111001100101010111011010111111001101100000000000111122222221121211112122221211111121212222222221211112222111221212111121111111111111111111", "positions_angstrom": [[10.264, 2.8, 5.569], [2.263, 7.018, 7.114], [6.154, 8.257, 12.165], [7.662, 0.6, 12.49], [3.781, 7.766, 11.026], [3.798, 2.827, 8.358], [10.419, 5.594, 7.609], [8.931, 3.667, 6.078], [3.517, 6.931, 6.11], [3.902, 9.02, 17.604], [5.449, 1.848, 10.024], [3.983, 2.51, 9.886], [9.313, 4.301, 12.106], [4.739, 10.024, 10.763], [2.628, 7.058, 8.694], [5.298, 7.05, 7.934], [6.586, 6.3, 8.527], [2.155, 0.813, 12.729], [7.691, 7.498, 8.592], [9.112, 6.478, 10.636], [1.378, 5.684, 6.93], [1.564, 1.316, 11.341], [4.678, 8.818, 11.818], [9.056, 2.548, 10.048], [0.47, 0.202, 10.95], [4.754, 1.205, 6.417], [3.985, 2.627, 6.754], [7.184, 0.248, 10.972], [2.752, 1.541, 10.301], [5.816, 10.239, 8.388], [1.142, 0.468, 6.199], [6.441, 1.2, 13.546], [9.658, 3.0, 8.639], [4.135, 9.412, 13.237], [2.437, 2.69, 6.206], [2.969, 3.829, 13.119], [10.167, 6.987, 8.386], [8.794, 5.799, 12.03], [3.973, 3.845, 10.718], [8.379, 9.822, 13.219], [7.506, 3.908, 5.292], [1.25, 8.163, 10.62], [5.875, 0.299, 9.952], [3.308, 9.922, 7.509], [0.674, 2.649, 11.596], [5.055, 7.336, 6.347], [0.452, 9.424, 9.993], [9.052, 7.5, 9.408], [6.254, 5.78, 9.994], [8.735, 1.813, 12.502], [9.4, 8.996, 9.871], [3.435, 4.802, 11.896], [1.452, 8.335, 6.606], [1.031, 9.946, 8.606], [2.482, 7.142, 10.32], [3.775, 5.536, 15.549], [5.306, 8.948, 6.124], [2.283, 5.746, 11.158], [7.228, 5.9, 12.392], [5.923, 6.235, 5.482], [10.247, 4.506, 8.791], [1.723, 9.815, 7.184], [6.281, 4.722, 6.053], [6.855, 5.044, 7.542], [4.933, 3.802, 6.125], [8.547, 2.899, 7.461], [9.44, 5.187, 6.388], [0.447, 2.175, 8.054], [0.943, 2.064, 6.485], [4.836, 10.209, 7.082], [5.322, 5.194, 15.114], [9.576, 2.822, 11.558], [1.722, 7.607, 15.18], [7.349, 7.682, 13.63], [0.615, 6.598, 22.298], [0.61, 9.04, 22.359], [9.364, 2.652, 21.937], [2.361, 6.648, 20.339], [4.11, 6.597, 22.296], [2.362, 1.4, 20.355], [2.361, 7.894, 21.928], [2.379, 1.571, 18.18], [9.302, 6.767, 13.239], [9.361, 9.372, 20.546], [3.626, 9.439, 16.07], [5.864, 2.652, 21.937], [0.41, 10.006, 14.703], [5.842, 1.299, 18.223], [0.428, 2.626, 14.854], [0.512, 3.966, 16.218], [5.858, 6.652, 20.338], [4.26, 2.482, 18.098], [0.614, 5.235, 20.821], [2.362, 4.118, 20.54], [7.613, 9.04, 22.361], [0.612, 3.797, 22.356], [5.866, 4.856, 16.749], [9.362, 7.896, 21.93], [7.689, 7.656, 17.754], [6.348, 6.361, 14.815], [7.67, 5.343, 18.694], [2.022, 3.378, 17.362], [4.109, 5.636, 18.696], [9.477, 6.69, 18.163], [4.112, 10.487, 20.837], [10.405, 8.234, 17.453], [9.365, 6.648, 20.342], [1.629, 1.18, 14.529], [7.613, 10.488, 20.84], [5.864, 4.123, 20.542], [7.613, 1.355, 22.314], [2.362, 2.65, 21.937], [0.612, 10.487, 20.838], [9.366, 4.118, 20.538], [7.615, 5.234, 20.819], [0.615, 1.353, 22.314], [4.11, 9.038, 22.358], [7.882, 4.005, 16.895], [4.113, 1.352, 22.313], [0.828, 5.851, 18.642], [0.582, 0.56, 18.743], [3.694, 1.676, 14.717], [7.346, 2.526, 18.135], [5.863, 9.376, 20.55], [7.616, 3.797, 22.352], [5.863, 1.404, 20.355], [5.861, 7.894, 21.928], [2.597, 8.103, 17.98], [4.924, 10.433, 14.684], [9.666, 3.034, 17.47], [4.112, 5.234, 20.82], [2.361, 9.373, 20.546], [6.005, 0.395, 16.501], [9.363, 1.399, 20.356], [1.169, 5.317, 15.019], [7.61, 6.6, 22.292], [1.892, 0.614, 16.549], [9.205, 1.216, 18.159], [6.369, 9.009, 14.941], [5.301, 8.272, 17.75], [4.111, 3.795, 22.353], [5.962, 6.454, 18.228], [1.3, 9.074, 16.328], [7.517, 9.321, 16.588], [6.61, 2.663, 14.282], [7.538, 10.496, 18.723], [10.297, 6.769, 14.87], [4.71, 5.646, 12.39], [2.152, 6.766, 18.778], [7.681, 3.171, 15.213], [3.93, 3.05, 13.966], [9.433, 9.584, 14.366], [8.944, 10.708, 16.523], [3.961, 10.404, 18.58], [5.345, 3.69, 14.398], [2.398, 6.204, 15.102], [3.828, 4.266, 17.326], [9.392, 5.466, 16.497], [8.839, 8.346, 15.19], [5.952, 5.843, 11.468]]}, "run_times": ["melt and quench of 2 cells with the learned potential PET-MAD, 64 runs (160 atoms): 1,995 to 9,053 s each on 4 vCPUs (AMD EPYC, Intel Xeon).", "r²SCAN relaxation, 128 runs (160 atoms): 138 to 1,126 s each on 16 vCPUs (AMD EPYC, Intel Xeon).", "HSE06 single point, 4 runs (160 atoms): 583 to 738 s each on 16 vCPUs (Intel Xeon)."]}